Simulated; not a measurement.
{"formula": "K2NaGaF6", "space_group": "Fm-3m", "property": "electric field gradients and quadrupole couplings", "method": {"name": "r²SCAN", "program": "dft", "known_error": "In our tests on 74 crystals, 83 quadrupole couplings of various elements lay typically 10% from the measured ones, and within 25% four times in five, though small ones can be far off."}, "notes": ["The gradients are for atoms at rest. Vzz is the tensor's principal value of largest size.", "The remaining notes are on the crystal's structure and ground state.", "The gap of a halide in r²SCAN is typically 25 to 35% too narrow, by our tests."], "values": {"sites": {"K": {"Vzz_1e21_V_per_m2": 0.0}, "Na": {"Vzz_1e21_V_per_m2": 0.0}, "Ga": {"Vzz_1e21_V_per_m2": 0.0}, "F": {"Vzz_1e21_V_per_m2": 7.94, "asymmetry": 0.0, "Vzz_axis": "along ⟨100⟩ (towards a neighbouring Ga)"}}}, "structure": {"cell": {"a": 8.213}, "sites": [["K", "8c", 0.25, 0.25, 0.25], ["Na", "4a", 0, 0, 0], ["Ga", "4b", 0.5, 0.5, 0.5], ["F", "24e", 0.2696, 0, 0]], "relaxed_in": "r²SCAN", "starting_structure": "a calculated one from the Materials Project"}, "ground_state": {"method": "r²SCAN", "program": "dft", "energy_above_hull_meV_per_atom": 0, "magnetic_order": "none"}, "notes_on_the_results": {"notes": ["Among the atoms of F, Vzz lies along 3 different directions.", "By Löwdin's projections, F's p orbital along the axis of Vzz holds 1.83 electrons, and the two across it 1.95 each on average. These counts move charge from anions to cations, so they compare only between sites with like neighbours, and to about 0.03 electron. In our tests an imbalance of under 0.2 electron followed the gradient poorly."]}, "run_times": {"this_property": ["r²SCAN single point with electric field gradients (10 atoms, 7×7×7 k-mesh): 7 s on 4 vCPUs (Intel Xeon).", "r²SCAN single point (10 atoms, 7×7×7 k-mesh): 6 s on 4 vCPUs (Intel Xeon).", "Together these used 52 vCPU-seconds."]}}